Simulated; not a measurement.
{"formula": "BaMn(CO3)2", "space_group": "R-3", "property": "magnetocrystalline anisotropy and orbital moments", "method": {"name": "r²SCAN with spin–orbit coupling, in the projected form, by second variation", "program": "dft", "known_error": "On insulators with first-row d³ or high-spin d⁵ ions in our tests, it missed the measured anisotropy by up to 0.35 meV per magnetic atom. On eight of those in the DFT code, second variation missed by up to 0.13 meV, which was half of that crystal's measured value, and gave the wrong sign for one with a tiny anisotropy. r²SCAN has no unique form for spins that can tilt. On 60 random magnets with small cells, in the DFT code but with older PAW data and coarser k-meshes, the spin–orbit part in its multicollinear form, which we trust less, differed from the projected form's by a median of 21%, and had the other sign for 6. In the projected form, second variation came within 10% of self-consistent runs for 56 of the 58 of those that had both."}, "notes": ["These values belong to the calculated collinear order, which may well not be the real one, and another order would have others.", "Spin–orbit coupling is added to the collinear state by second variation. In r²SCAN the spin moments within atomic spheres are Mn ±4.25 μB. This calculation leaves out the U, so its moments and gap differ from the ground state's. Without spin–orbit coupling, and on a rough k-mesh, the gap is about 3.3 eV.", "The anisotropy is for 0 K, and includes the dipolar energy.", "The remaining notes are on the crystal's structure and ground state.", "In our tests on oxides of divalent Mn or Ni, the gap in r²SCAN with a U was mostly too narrow, by up to 1.8 eV.", "r²SCAN+U can choose the wrong magnetic order, or give one to a crystal that really has none."], "caution": "Some of these results are doubtful; see the notes after them.", "structure": {"cell": {"a": 5.103, "c": 17.265}, "sites": [["Ba", "3a", 0, 0, 0], ["Mn", "3b", 0, 0, 0.5], ["C", "6c", 0, 0, 0.2417], ["O", "18f", 0.0484, 0.4738, 0.9103]], "relaxed_in": "r²SCAN+U (U = 1.7 eV on Mn)", "starting_structure": "a calculated one from the Open Quantum Materials Database"}, "values": {"anisotropy_constant_MJ_per_m3": 0.02, "anisotropy_energy_meV_per_magnetic_atom": 0.016, "easy_axis": "[−0.55 −0.27 1]", "hard_axis": "[1 0.49 0.04]", "direction_is_clear_of_the_known_error": false}, "ground_state": {"method": "r²SCAN+U", "program": "dft", "energy_above_hull_meV_per_atom": 15, "magnetic_order": "antiferromagnetic"}, "notes_on_the_results": {"notes": ["In the calculated order, spins are opposed in 2/3 of the Mn–Mn pairs at 5.10 Å and in 1/3 at 6.47 Å. The real crystal's pattern can be another.", "The easiest direction comes out as [−0.55 −0.27 1]. Spins along [0.01 1 0] cost 0.0159 meV per magnetic atom more, and along [1 0.49 0.04], the hardest, 0.0727. The barrier between the first two is K = 0.0197 MJ/m³. K is less than semilocal functionals usually miss by in an insulator, so which direction is easier isn't settled. The order has less symmetry than the crystal, and this is for the domain whose spins are reversed by the shortest step along [110] and kept by that along b.", "In meV per magnetic atom, the energy along [0.01 1 0] less that along [−0.55 −0.27 1] is made of +0.0198 from spin–orbit coupling in second variation and −0.0039 from the dipolar fields between the atoms (without a sample's shape). Half the change in each element's spin–orbit energy is Ba +0.0011, Mn +0.0136, C +0.0007, O +0.0044. That splits what two elements cause together equally between them, and would add up to the first part if second order were exact.", "Orbital moments projected on orthogonalised (Löwdin) atomic orbitals are all under 0.002 μB.", "The dipolar part is summed over the spin density of the run without spin–orbit coupling. It leaves out each atom's field on itself, taking an atom to be all the points that lie nearest to it. With touching spheres as the atoms, it would be −0.0076 meV per magnetic atom, in place of −0.0039.", "In its projected form, r²SCAN sees the spin density only along the direction that is being tested, so a tilt of the spins away from that direction has no exchange field.", "The finest k-mesh has 384 points, with a smearing of 0.05 eV. The directions are compared by their free energies at that smearing. The PAW data and the cutoff, of 594 eV, are the defaults of the DFT code."]}, "run_times": {"this_property": ["r²SCAN single point (20 atoms, 48 k-points, spin-polarised): 49 s on 4 vCPUs (Intel Xeon).", "NumPy and SciPy, dipolar sum over the spin density: 21 s on 4 vCPUs (Intel Xeon).", "r²SCAN single point with force-theorem magnetic anisotropy, continued from the converged state, 2 runs (20 atoms, 48 k-points, spin-polarised): 4.2 min and 13 min (384-point k-mesh for the non-self-consistent bands) on 4 vCPUs (Intel Xeon).", "Together these used 72 vCPU-minutes."]}}